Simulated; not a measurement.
{"formula": "EuSO4", "space_group": "Pnma", "property": "Mössbauer parameters", "of": {"nucleus": "151Eu"}, "method": {"name": "r²SCAN", "program": "dft", "known_error": "In our tests its isomer shifts missed 26 measured ones by 1.3 mm/s on average, of a range of 14."}, "notes": ["The parameters are for atoms at rest. Velocities are for the γ ray of 21.54 keV. The coupling is eQVzz, for the ground level's tabulated quadrupole moment Q of +903 mb (Stone, IAEA, INDC(NDS)-0833, 2021).", "The isomer shift is against EuF₃, from the density at the nucleus by a straight line that is fitted to the measured shifts of 26 sites. It spreads the shifts of Eu(II) about half as widely again as they are measured. For Eu(III) it has held only in oxides and a fluoride. Beside Cl and Br, r²SCAN left that ion partly divalent, and its shift 4 mm/s too low. We haven't compared this nucleus's calculated couplings with measured ones.", "Spin–orbit coupling is left out, which can move the gradients at and beside Eu. In our tests it moved some heavy elements' by next to nothing, and Bi's in Bi₂Se₃ by over half.", "The gradients are those of the magnetic state, whose order, uneven filling of the orbitals or slight distortion can give a site a gradient or an asymmetry that the structure's symmetry forbids.", "The remaining notes are on the crystal's structure and ground state.", "r²SCAN can make the volume of a compound of divalent Eu 5% too small.", "Going by its formulas, the lowest mixture of competing phases holds more trivalent Eu than the crystal does. r²SCAN binds that ion too weakly, and so puts the crystal too low against that mixture, by up to about 100 meV per atom.", "r²SCAN puts europium's filled 4f states too high, so the real gap may be much wider than r²SCAN's.", "r²SCAN can choose the wrong magnetic order, or give one to a crystal that really has none."], "caution": "The crystal's structure or ground state is in some doubt; see the notes after the results.", "structure": {"cell": {"a": 8.35, "b": 5.353, "c": 6.881}, "sites": [["Eu", "4c", 0.184, 0.25, 0.1569], ["S", "4c", 0.0632, 0.25, 0.6842], ["O", "4c", 0.1961, 0.25, 0.5424], ["O", "4c", 0.406, 0.25, 0.9099], ["O", "8d", 0.0783, 0.0248, 0.8107]], "relaxed_in": "r²SCAN", "starting_structure": "a calculated one from the Materials Project"}, "values": {"sites": {"Eu": {"isomer_shift_mm_per_s": -15.9, "quadrupole_coupling_mm_per_s": 12.02, "Vzz_1e21_V_per_m2": 9.56, "asymmetry": 0.8, "Vzz_axis": "along b"}}}, "ground_state": {"method": "r²SCAN", "program": "dft", "energy_above_hull_meV_per_atom": 0, "magnetic_order": "ferromagnetic", "kind_of_order_is_decided_in_this_method": false}, "notes_on_the_results": {"notes": ["No hyperfine field is given, since in our tests at Eu and Gd its contact part was 3 to 8 times the whole measured field.", "The remaining notes are on the crystal's structure and ground state.", "The magnetic order is undecided, since the lowest states are too close to rank with confidence.", "The gap depends on the order: in r²SCAN and on the same k-points, another state, with a net moment of 3.5 μB per formula unit, has a gap that is 0.09 eV wider."]}, "run_times": {"this_property": ["r²SCAN single point with electric field gradients (24 atoms, 120 k-points, spin-polarised): 27 s on 16 vCPUs (AMD EPYC)."]}}